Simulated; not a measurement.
{"formula": "Ca2TaVO6", "space_group": "P-1", "property": "Bader charges", "method": {"name": "r²SCAN+U (U = 1 eV on V), with Bader's analysis of the density", "program": "our DFT code", "known_error": "In our tests on over 100 crystals, our DFT code's and VASP's mean charges of an element differed by 0.01 e in the median, and by about 0.3 e at most, in perchlorates, where our DFT code's match a calculation with all the electrons."}, "notes": ["A Bader charge is not an oxidation state: in a salt it's usually smaller, and in an alloy it also counts how the atoms share the space.", "Our own script averages the atoms' charges, and gives any maximum of the density on a bond between two like atoms of a non-metal or metalloid to those atoms.", "The values leave out spin–orbit coupling.", "The remaining notes are on the crystal's structure and ground state.", "In our tests on oxides, the gap in r²SCAN with a U missed measured ones by 0.5 eV on average, and was about as often too wide as too narrow.", "r²SCAN+U can choose the wrong magnetic order, or give one to a crystal that really has none.", "With a U, an order of the d orbitals can distort a crystal far more than it really does."], "values": {"mean_charges_e": {"Ca": 1.61, "Ta": 2.97, "V": 1.98, "O": -1.36}, "mean_basin_volumes_Å3": {"Ca": 11.8, "Ta": 8.8, "V": 7.7, "O": 12.9}}, "structure": {"cell": {"a": 5.449, "b": 5.453, "c": 5.509, "alpha": 119.53, "beta": 119.31, "gamma": 90.35}, "sites": [["Ca", "2i", 0.2519, 0.7328, 0.4854], ["Ta", "1a", 0, 0, 0], ["V", "1e", 0.5, 0.5, 0], ["O", "2i", 0.1958, 0.6954, 0.0007], ["O", "2i", 0.2561, 0.1543, 0.9116], ["O", "2i", 0.2954, 0.2928, 0.4897]], "relaxed_in": "r²SCAN+U (U = 1 eV on V)", "starting_structure": "a calculated one from the Alexandria database"}, "ground_state": {"method": "r²SCAN+U", "program": "our DFT code", "energy_above_hull_meV_per_atom": 17, "magnetic_order": "antiferromagnetic"}, "notes_on_the_results": {"notes": ["The remaining notes are on the crystal's structure and ground state.", "The crystal's relaxation began in space group C2/m with 10 atoms in the primitive cell, and didn't keep that symmetry.", "The crystal lies 17 meV per atom above another structure of this formula, one from Alexandria in space group P2_1/c."]}, "run_times": {"this_property": ["Our DFT code, r²SCAN+U single point with Bader charges (20 atoms, 196 k-points, spin-polarised): 39 s on 16 vCPUs (AMD EPYC)."]}}